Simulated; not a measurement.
{"formula": "LiGaSnO4", "space_group": "Imma", "property": "spin–orbit splittings at the band edges", "method": {"name": "r²SCAN with spin–orbit coupling", "program": "dft", "known_error": "In our tests on 11 semiconductors with no atom heavier than tellurium, r²SCAN's split-off energies were typically 5% under the measured ones (in Carrier and Wei, arXiv:cond-mat/0403409), while its gaps are usually too narrow, and its spin splittings have had only one test against measurement (Sakano et al., arXiv:1205.3005)."}, "notes": ["The bands, and so the gap, were made self-consistent with spin–orbit coupling, with no atom moved.", "The crystal has an inversion, which with time reversal keeps every level twofold, so no band's spins are split.", "The remaining notes are on the crystal's structure and ground state.", "The gap in r²SCAN is typically 20 to 30% too narrow, by our tests."], "structure": {"cell": {"a": 6.212, "b": 5.904, "c": 8.538}, "sites": [["Li", "4e", 0, 0.25, 0.6218], ["Ga", "4a", 0, 0, 0], ["Sn", "4c", 0.25, 0.25, 0.25], ["O", "8h", 0, 0.0159, 0.2381], ["O", "8i", 0.2177, 0.25, 0.01]], "relaxed_in": "r²SCAN", "starting_structure": "a guess, made by putting other elements into a known structure and scaling its cell"}, "values": {"r²SCAN_gap_without_the_coupling_eV": 3.49, "r²SCAN_gap_with_the_coupling_eV": 3.49, "valence_top_at": "Γ", "conduction_bottom_at": "Γ", "valence_spin_splitting_meV": 0, "valence_spin_splitting_coefficient_α_eV_Å": 0, "conduction_spin_splitting_meV": 0, "conduction_spin_splitting_coefficient_α_eV_Å": 0}, "ground_state": {"method": "r²SCAN", "program": "dft", "energy_above_hull_meV_per_atom": 43, "magnetic_order": "none"}, "notes_on_the_results": {"notes": ["Without the coupling, neither edge is a threefold level that lies clear of the other bands, so no split-off energy is given."]}, "run_times": {"this_property": ["r²SCAN+SOC single point with band energies (14 atoms, 4×4×4 k-mesh, with a search for the band edges over many further k-points): 8 s on 16 vCPUs (Intel Xeon)."]}}